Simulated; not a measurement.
{"formula": "C13H9BrF5N", "space_group": "Pc", "property": "spin–orbit splittings at the band edges", "method": {"name": "r²SCAN with spin–orbit coupling", "program": "dft", "known_error": "In our tests on 11 semiconductors with no atom heavier than tellurium, r²SCAN's split-off energies were typically 5% under the measured ones (in Carrier and Wei, arXiv:cond-mat/0403409), while its gaps are usually too narrow, and its spin splittings have had only one test against measurement (Sakano et al., arXiv:1205.3005)."}, "notes": ["The bands, and so the gap, were made self-consistent with spin–orbit coupling, with no atom moved.", "Coordinates of k are in the reciprocal axes of the conventional cell.", "The remaining notes are on the crystal's structure and ground state.", "In a crystal of molecules, the gap in r²SCAN+rVV10 was typically 35 to 45% narrower than by G₀W₀ in our tests."], "structure": {"cell": {"a": 11.246, "b": 7.647, "c": 7.74, "beta": 100.54}, "sites": [["C", "2a", 0, 0.115, 0], ["C", "2a", 0.0149, 0.312, 0.7613], ["C", "2a", 0.1188, 0.1523, 0.0781], ["C", "2a", 0.1334, 0.3504, 0.8379], ["C", "2a", 0.1832, 0.2707, -0.0044], ["C", "2a", 0.3962, 0.2039, 0.9884], ["C", "2a", 0.5245, 0.2342, 0.0752], ["C", "2a", 0.5753, 0.1392, 0.2235], ["C", "2a", 0.6006, 0.349, 0.0083], ["C", "2a", 0.6949, 0.1581, 0.3045], ["C", "2a", 0.7212, 0.3687, 0.0858], ["C", "2a", 0.769, 0.2726, 0.2342], ["C", "2a", 0.9481, 0.1951, 0.8429], ["H", "2a", 0.1599, 0.0914, 0.2012], ["H", "2a", 0.1867, 0.4409, 0.7763], ["H", "2a", 0.3255, 0.4437, 0.0541], ["H", "2a", 0.324, 0.2887, 0.2088], ["H", "2a", 0.3718, 0.0667, -0.0006], ["H", "2a", 0.3817, 0.2406, 0.85], ["H", "2a", 0.8551, 0.1661, 0.7834], ["H", "2a", 0.9487, 0.0227, 0.0628], ["H", "2a", 0.9756, 0.3734, 0.6381], ["N", "2a", 0.309, 0.3097, 0.0724], ["Br", "2a", 0.3444, 0.2827, 0.4979], ["F", "2a", 0.5081, 0.0226, 0.2897], ["F", "2a", 0.5597, 0.4414, 0.8638], ["F", "2a", 0.7389, 0.0664, 0.4491], ["F", "2a", 0.7913, 0.4805, 0.0183], ["F", "2a", 0.8841, 0.2908, 0.3092]], "relaxed_in": "r²SCAN+rVV10", "starting_structure": "a measured one from the Crystallography Open Database"}, "values": {"r²SCAN_gap_without_the_coupling_eV": 4.05, "r²SCAN_gap_with_the_coupling_eV": 3.95, "valence_top_at": "near k = (0.17, 0.5, −0.5)", "conduction_bottom_at": "Γ", "valence_spin_splitting_meV": 1, "valence_spin_splitting_coefficient_α_eV_Å": 0.05, "conduction_spin_splitting_meV": 0, "conduction_spin_splitting_coefficient_α_eV_Å": "under 0.05"}, "ground_state": {"method": "r²SCAN+rVV10", "program": "dft", "energy_above_hull_meV_per_atom": 313, "magnetic_order": "none"}, "notes_on_the_results": {"notes": ["Without the coupling, the conduction edge at Γ has three levels within 138 meV. With it, the second pair of levels there lies 38 meV higher than the first, and the third 138 meV higher. The closest fit to one threefold level has a split-off energy of under 1 meV. That doesn't count as a value, since unrelated levels can fit so small an energy by chance.", "Without the coupling, the valence edge isn't a threefold level that lies clear of the other bands, so it gets no split-off energy.", "Spins at the valence edge: the band's two branches lie 1.1 meV apart. The edge lies 0.095 Å⁻¹ from the zone-boundary point k = (0, 0.5, 0.5), where time reversal makes them meet, and under 1 meV higher than the band there. Near that point they part by 2αk, with a linear coefficient α of 0.05 eV Å along [0 0 1] and next to nothing across it. The edge was found in a direction in which α is under 0.05 eV Å. The spins keep mostly to one axis, along [0 1 0]. Their component along it makes up 100% of their squared length, with each direction of k weighted by its splitting squared. Rashba's pattern makes up 50% of the spins' squared length, with the same weights.", "Spins at the conduction edge: the band's two branches lie within 1 meV of each other. Near Γ they have no splitting that is linear in k, or one with a coefficient under 0.05 eV Å."]}, "run_times": {"this_property": ["r²SCAN single point, 2 runs (58 atoms): 12 s (18 k-points) and 17 s (60 k-points) on 16 vCPUs (AMD EPYC).", "r²SCAN single point with band energies, 2 runs (58 atoms, 18 k-points): 19 s (bands at 21 k-points) and 55 s (bands at 68 k-points) on 16 vCPUs.", "r²SCAN+SOC single point with band energies (58 atoms, 18 k-points, with a search for the band edges over many further k-points): 2.5 min on 16 vCPUs (AMD EPYC).", "Together these used 67 vCPU-minutes."]}}